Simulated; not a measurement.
{"subject": "cubic SrTiO₃ with Si on 6.25% of the Ti sites (1.0×10²¹ cm⁻³)", "series": ["Dopants on 6.25% of the Ti sites of cubic SrTiO₃ (1.0×10²¹ cm⁻³)", "Si on Ti in cubic SrTiO₃"], "host": {"name": "cubic SrTiO₃", "space_group": "Pm-3m", "conventional_vectors_ang": {"a": [3.907, 0.0, 0.0], "b": [0.0, 3.907, 0.0], "c": [0.0, 0.0, 3.907]}, "about": "Its lattice was relaxed beforehand in our DFT code, with r²SCAN. It's kept cubic, as at room temperature, though its octahedra would turn at 0 K.", "conduction_edge_at": "Γ", "valence_edge_at": "R"}, "cell": {"about": "One neutral dopant in a periodic cell with the undoped lattice, so the dopants form an ordered array, all of them substitutional, with no pairs, clusters or compensating defects. It doesn't show whether so much can be dissolved, or how much of it would be active in a real sample. In particular, one neutral dopant can't form a negative DX centre by taking another's electron.", "formula": "Sr16Ti15O48Si", "nearest_dopants_apart_ang": 11.1, "vectors_ang": [[0.0, 7.813, 7.813], [7.813, 0.0, 7.813], [7.813, 7.813, 0.0]]}, "structure": {"method": "r²SCAN in VASP 6.6.1 (our patched build), on a k-mesh of 3×3×3, through Γ, with our own optimiser. PBEsol first relaxed 6 starts with no symmetry in a cell of 80 atoms: the dopant on its site, with its neighbours moved out or in, with a bond broken in either of two ways, and shaken. r²SCAN then relaxed the lowest few there, each with the symmetry that it nearly had, and the best once more with no symmetry and a bond stretched. A form with less symmetry is taken only if it's lower by about 0.03 eV. In r²SCAN, a dopant whose valence differs from the replaced atom's began with a moment, and unless one is given lost it, or was lower without it. A hybrid's own relaxation, which wasn't run, might trap a carrier that this leaves free.", "site": "Ti site, beside 6 O", "point_group": "m-3m", "keeps_the_site's_symmetry": true, "dopant's_move_ang": 0.0, "bonds_ang": ["O 1.839", "O 1.839", "O 1.839", "O 1.839", "O 1.839", "O 1.839"], "the_replaced_atom's_bonds_ang": ["O 1.953", "O 1.953", "O 1.953", "O 1.953", "O 1.953", "O 1.953"], "atoms_near_the_dopant_ang": ["Si 0.000 0.000 0.000", "O -1.839 0.000 0.000", "O 0.000 -1.839 0.000", "O 0.000 0.000 -1.839", "O 0.000 0.000 1.839", "O 0.000 1.839 0.000", "O 1.839 0.000 0.000", "Sr -1.939 -1.939 -1.939", "Sr 1.939 1.939 -1.939", "Sr 1.939 -1.939 1.939", "Sr 1.939 1.939 1.939", "Sr -1.939 -1.939 1.939", "Sr -1.939 1.939 -1.939", "Sr -1.939 1.939 1.939", "Sr 1.939 -1.939 -1.939", "Ti 0.000 0.000 3.858", "Ti 0.000 3.858 0.000", "Ti -3.858 0.000 0.000", "Ti 3.858 0.000 0.000", "Ti 0.000 -3.858 0.000", "Ti 0.000 0.000 -3.858"]}, "lattice_strain": {"method": "r²SCAN in VASP 6.6.1 (our patched build): the doped cell's stress, less the undoped cell's and corrected for the plane waves' cutoff and the forces left on its atoms, over the host's stiffness. This is the strain that would free the cell, to first order, averaged over the dopant's orientations. It includes the free carriers' own effect. The bands below are at the undoped lattice, and the gap's further change is the undoped host's under this strain, in r²SCAN.", "known_error": "Against measured lattices, for 17 dopants in Si, Ge, diamond, GaAs, GaSb and two oxides, the median error in the strain over the dopants' density was 0.25 Å³, or 9%, with every sign right, which passed our check. In those oxides, Nb's in SrTiO₃ was 1% too large, and Sn's in In₂O₃ 37% too small. It has no layered host.", "mean_linear_strain_percent": -0.402, "linear_strain_over_the_dopants'_density_ang3": -3.84, "gap's_further_change_eV": 0.027}, "bands": {"method": "Each method is a self-consistent run in VASP 6.6.1 (our patched build) on the structure above, with a Gaussian smearing of 0.08 eV and no spin–orbit coupling. Our own script unfolds its orbitals by projecting them on the host's Bloch states. A doped cell's band edge is where most of the weight of the host's edge state has gone, so the dopant's own states may lie in the gap beyond it. Where the dopant splits degenerate states, an edge or valley is the mean of those that fold onto one k-point of the cell. Changes are from the same cell with no dopant, and an edge's own shift is against the mean potential at the cores of the host's atoms beyond the dopant's neighbours. A share on an atom is that of the weight within all the atoms' spheres. Carriers count as free where over half of their orbital (or 35%, if that gives a whole number of them) lies on the host's few states nearest the edge, or nearly all on its nearest dozen, and the edge itself holds some. Two filled orbitals that share one such state evenly count as one. The plane waves reach 430 eV, with the PAW files O_GW, Si_GW, Sr_sv and Ti_sv. The array folds host states near the conduction edge onto each other, and the dopant's self-consistent potential mixes them. The scattering potential is the root-mean-square matrix element between those that first become nearly level, about 0.09 eV from the edge and 0.80 Å⁻¹ apart, times the cell's volume. Where a second band is nearly level at the same wavevector, the mean includes the element with it too, which may be zero by symmetry. In the Born approximation the rate of scattering between them goes as its square. It isn't a mobility, and says nothing of scattering between other states. It's left out where the dopant mixes them strongly with further levels.", "known_error": "For 11 isovalent dopants in tetrahedral hosts and In₂O₃, HSE06's change of gap, with the lattice free, always had the measured sign, and a median error of 0.02 eV, or 18% (15 to 34% in the meta-GGAs). It missed our check on the differences between one host's dopants. In our tests on F in ZnO and Al in Si, a cutoff of 620 eV with finer grids moved the meta-GGAs' change of gap, Fermi level and mass by at most 1%. For Al in 54 atoms of Si, a finer k-mesh moved HSE06's by 3%, 1% and under 1%. The array's shape matters. For 147 dopants in two shapes of cell, scaled to one concentration, r²SCAN's change of gap differed by a median of 0.012 eV (28% of it), and for one in ten by over 0.04 eV, or more than its own size.", "HSE06, a screened hybrid": {"k_mesh": "2×2×2, through Γ", "spin": "It was run without spin.", "outcome": "It gives no free carriers.", "undoped_gap_eV": 3.306, "gap_change_eV": -0.027, "conduction_edge": {"shift_eV": 0.032, "weight_kept_percent": 89, "on_the_dopant_percent": 0.1, "split_between": [{"shift_eV": 0.032, "weight_percent": 89}, {"shift_eV": 0.253, "weight_percent": 8}]}, "valence_edge": {"shift_eV": 0.059, "weight_kept_percent": 98, "on_the_dopant_percent": 0.0, "split_between": [{"shift_eV": -0.045, "weight_percent": 13}, {"shift_eV": 0.074, "weight_percent": 86}]}, "gap_between_the_cell's_filled_and_empty_bands_at_the_k_points_run_eV": 3.264, "conduction_band_at_the_level_that_one_electron_for_each_dopant_would_reach": {"slope_over_the_undoped_band's": 0.97, "at_each_pair_of_k_points": [0.88, 0.99, 0.99, 0.99], "with_only_the_seven_nearest_put_down_to_the_array": 0.97, "with_the_array's_own_slowing": 0.96, "weight_kept_percent": 84, "on_the_dopant_percent": 0.1, "on_the_replaced_atom_when_undoped_percent": 6.1}, "scattering_potential_for_electrons_eV_ang3": 60.0}, "r²SCAN, a meta-GGA": {"k_mesh": "6×6×6, through Γ", "spin": "It was run without spin.", "outcome": "It gives no free carriers.", "undoped_gap_eV": 2.279, "gap_change_eV": -0.03, "conduction_edge": {"shift_eV": 0.029, "weight_kept_percent": 89, "on_the_dopant_percent": 0.0, "split_between": [{"shift_eV": 0.029, "weight_percent": 89}, {"shift_eV": 0.218, "weight_percent": 7}]}, "valence_edge": {"shift_eV": 0.059, "weight_kept_percent": 98, "on_the_dopant_percent": 0.0, "split_between": [{"shift_eV": -0.044, "weight_percent": 13}, {"shift_eV": 0.074, "weight_percent": 85}]}, "gap_between_the_cell's_filled_and_empty_bands_at_the_k_points_run_eV": 2.234, "conduction_band_at_the_level_that_one_electron_for_each_dopant_would_reach": {"slope_over_the_undoped_band's": 0.97, "at_each_pair_of_k_points": [0.89, 0.99, 0.99, 0.99], "with_only_the_seven_nearest_put_down_to_the_array": 0.96, "with_the_array's_own_slowing": 0.96, "weight_kept_percent": 84, "on_the_dopant_percent": 0.1, "on_the_replaced_atom_when_undoped_percent": 6.1}, "scattering_potential_for_electrons_eV_ang3": 51.0}, "TASK, a meta-GGA made for band gaps": {"k_mesh": "6×6×6, through Γ", "spin": "It was run without spin.", "outcome": "It gives no free carriers.", "undoped_gap_eV": 2.707, "gap_change_eV": -0.043, "conduction_edge": {"shift_eV": 0.016, "weight_kept_percent": 85, "on_the_dopant_percent": 0.0, "split_between": [{"shift_eV": 0.016, "weight_percent": 85}, {"shift_eV": 0.193, "weight_percent": 11}]}, "valence_edge": {"shift_eV": 0.058, "weight_kept_percent": 98, "on_the_dopant_percent": 0.0, "split_between": [{"shift_eV": -0.042, "weight_percent": 17}, {"shift_eV": 0.079, "weight_percent": 81}]}, "gap_between_the_cell's_filled_and_empty_bands_at_the_k_points_run_eV": 2.641, "conduction_band_at_the_level_that_one_electron_for_each_dopant_would_reach": {"slope_over_the_undoped_band's": 0.98, "at_each_pair_of_k_points": [0.88, 0.99, 0.99, 0.99], "with_only_the_seven_nearest_put_down_to_the_array": 0.97, "with_the_array's_own_slowing": 0.96, "weight_kept_percent": 80, "on_the_dopant_percent": 0.1, "on_the_replaced_atom_when_undoped_percent": 6.1}, "scattering_potential_for_electrons_eV_ang3": 56.0}, "LAK, a meta-GGA made for gaps and bonding": {"k_mesh": "6×6×6, through Γ", "spin": "It was run without spin.", "outcome": "It gives no free carriers.", "undoped_gap_eV": 2.494, "gap_change_eV": -0.038, "conduction_edge": {"shift_eV": 0.025, "weight_kept_percent": 90, "on_the_dopant_percent": 0.1}, "valence_edge": {"shift_eV": 0.063, "weight_kept_percent": 98, "on_the_dopant_percent": 0.0, "split_between": [{"shift_eV": -0.041, "weight_percent": 14}, {"shift_eV": 0.08, "weight_percent": 84}]}, "gap_between_the_cell's_filled_and_empty_bands_at_the_k_points_run_eV": 2.438, "conduction_band_at_the_level_that_one_electron_for_each_dopant_would_reach": {"slope_over_the_undoped_band's": 0.97, "at_each_pair_of_k_points": [0.89, 0.99, 0.98, 0.98], "with_only_the_seven_nearest_put_down_to_the_array": 0.96, "with_the_array's_own_slowing": 0.95, "weight_kept_percent": 86, "on_the_dopant_percent": 0.1, "on_the_replaced_atom_when_undoped_percent": 6.1}, "scattering_potential_for_electrons_eV_ang3": 44.0}, "agreement": "The methods agree on the number of free carriers. At the undoped lattice the gap narrows in HSE06, r²SCAN, TASK and LAK."}, "run_times": ["PBEsol relaxation of a doped cell in VASP, 6 runs (80 atoms): 766 to 1,450 s each on 8 vCPUs (AMD EPYC).", "r²SCAN relaxation of a doped cell in VASP (80 atoms): 655 s on 16 vCPUs (Intel Xeon).", "r²SCAN relaxation of a doped cell in VASP (80 atoms): 4,349 s on 32 vCPUs (AMD EPYC).", "r²SCAN stress of the doped cell in VASP (80 atoms): 1,676 s on 32 vCPUs (Intel Xeon).", "r²SCAN stress of the undoped cell in VASP (80 atoms): 1,286 s on 32 vCPUs (AMD EPYC).", "r²SCAN bands of the doped cell in VASP (80 atoms): 1,040 s on 32 vCPUs (Intel Xeon).", "r²SCAN bands of the undoped cell in VASP (80 atoms): 695 s on 32 vCPUs (AMD EPYC).", "TASK bands of the doped cell in VASP (80 atoms): 1,924 s on 32 vCPUs (Intel Xeon).", "TASK bands of the undoped cell in VASP (80 atoms): 1,466 s on 32 vCPUs (Intel Xeon).", "LAK bands of the doped cell in VASP (80 atoms): 709 s on 32 vCPUs (AMD EPYC).", "LAK bands of the undoped cell in VASP (80 atoms): 1,266 s on 32 vCPUs (AMD EPYC).", "HSE06 bands of the doped cell in VASP (80 atoms): 8,524 s on 32 vCPUs (AMD EPYC).", "HSE06 bands of the undoped cell in VASP (80 atoms): 11,108 s on 32 vCPUs (AMD EPYC)."]}